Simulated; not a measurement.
{"formula": "La3AgAl3", "space_group": "C2/m", "property": "Bader charges", "method": {"name": "r²SCAN, with Bader's analysis of the density", "program": "our DFT code", "known_error": "In our tests on over 100 crystals, our DFT code's and VASP's mean charges of an element differed by 0.01 e in the median, and by about 0.3 e at most, in perchlorates, where our DFT code's match a calculation with all the electrons."}, "notes": ["Sites are numbered by element in the order of the structure's list, and are given only where an element's atoms differ by 0.05 e or more.", "A Bader charge is not an oxidation state: in a salt it's usually smaller, and in an alloy it also counts how the atoms share the space.", "Our own script averages the atoms' charges, and gives any maximum of the density on a bond between two like atoms of a non-metal or metalloid to those atoms.", "Electrons between the atoms, as in an electride, count as an atom's unless the density has a maximum there."], "structure": {"cell": {"a": 11.031, "b": 4.834, "c": 14, "beta": 102.37}, "sites": [["La", "4i", 0.0064, 0, 0.2602], ["La", "4i", 0.1757, 0, 0.5541], ["La", "4i", 0.3551, 0, 0.8649], ["Ag", "4i", 0.3371, 0, 0.0984], ["Al", "4i", 0.1053, 0, 0.9703], ["Al", "4i", 0.305, 0, 0.2838], ["Al", "4i", 0.4831, 0, 0.59]], "relaxed_in": "r²SCAN", "starting_structure": "a calculated one from the Alexandria database"}, "values": {"mean_charges_e": {"La": 1.11, "Ag": -1.41, "Al": -0.64}, "charges_of_unlike_sites_e": {"La1": 1.03, "La2": 1.02, "La3": 1.27, "Al1": -0.03, "Al2": -0.8, "Al3": -1.08}, "mean_basin_volumes_Å3": {"La": 26.1, "Ag": 27.7, "Al": 25.5}}, "ground_state": {"method": "r²SCAN", "program": "our DFT code", "energy_above_hull_meV_per_atom": 55, "magnetic_order": "none"}, "run_times": {"this_property": ["Our DFT code, r²SCAN single point with Bader charges (14 atoms, 240 k-points): 12 s on 16 vCPUs (AMD EPYC)."]}}